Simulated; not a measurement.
{"property": "hyperfine couplings of a paramagnetic defect, as ESR and ENDOR would see them", "host": "4H-SiC", "formula": "SiC", "defect": "an interstitial Si", "symbol": "Si_i", "charge": 1, "spin_S": "1/2", "method": "Every coupling is calculated by DFT, and not measured, in the plane-wave PAW program VASP 6.6.1 (a patched build), with the tensors as in Szász, Hornos, Marsman and Gali (Phys. Rev. B 88, 075202). Each is under its method's name: the screened hybrid HSE06; DD-PBE0, an unscreened hybrid with a share of 1/ε∞ = 0.151 of exact exchange (with ε∞ from r²SCAN in our DFT code); the meta-GGA r²SCAN; or the GGA PBEsol. With less exact exchange a trapped carrier tends to spread further. The cell has 160 sites, on r²SCAN's lattice from our DFT code, with the Γ point alone, a cutoff of 400 eV and the PAW files C and Si_GW. The starting structure and the spin came from an earlier search over sites, shapes and spins, in r²SCAN and HSE06 in our DFT code. HSE06 relaxed it at that spin, aiming at forces under 0.05 eV/Å. Each method was then made self-consistent at that one structure and spin, from HSE06's orbitals. To show the one k-point's error, which is probably smaller in the hybrids, PBEsol was also run on a 2×2×2 Monkhorst–Pack mesh. The contact term includes VASP's perturbative term for the core's polarisation at C, which VASP finds with a GGA's potential in every method. It leaves out the frozen core's polarisation at Si. The calculation is scalar-relativistic, with no spin–orbit coupling, and so has no g shift and no orbital term. It has no vibrations either. Nuclear spins, moments and abundances are from EasySpin's table, after Stone (IAEA INDC(NDS)-0658 and 0650).", "lab_check": "For nuclei other than transition-metal guests' own, the method passed its check against 73 measured couplings of 45 centres: HSE06's median error in a coupling's size was 7%, with 65 within 30%. DD-PBE0's was 7%, r²SCAN's 10% and PBEsol's 19%. HSE06's median error in 16 measured quadrupole couplings' sizes was 8%, and 58 of 71 centres had the point group of their source's model. Signs weren't checked, and many of the measured values were read from abstracts or from others' tables. Another 8 measured centres have no finished calculation.", "known_error": "In tests in HSE06 on a few centres, the largest coupling of the atom with the most spin changed by up to 7% in a cell twice as large (5 centres, in SiC, AlN, Si₃N₄ and HfO₂), by up to 3% with a higher cutoff and finer grids (9 centres), and by under 1% when relaxed further (10). In the first two of those tests, weaker couplings changed by up to 11% and 6%. All of those were at the Γ point. For five more centres in smaller cells of InGaZnO₄, In₂O₃ and ZnO, three of them at a mean-value point, the higher cutoff and finer grids changed none by over 4%. In narrower gaps the spin reaches further, and the errors are larger: for Se⁺ in Si, in PBEsol, 512 sites on a mesh changed the nearest Si's coupling by about 20%, and a weaker one by over a factor of two. Each PAW file was tested on a few small radicals or free ions, against all-electron X2C in PySCF in the same functional, with the coupling's operator by our own code. Each isotope below has VASP's error in a for the worst test with s-like spin, and for the worst with pure p or d spin, whose a comes from polarisation alone, where there was such a test. Those errors are percentages of the all-electron HSE06 value, and a positive one lies on the side away from zero. With p or d spin, much of r²SCAN's and PBEsol's difference from HSE06 in a is this error in the core's treatment, so b and the atoms' spins compare the functionals more fairly. The field gradients weren't tested in that way. Quadrupole couplings of B, Zn, Ga, Ge and In may be somewhat off. Searching 47 defects again, with three times the random moves, found a state that was over 0.1 eV lower at 5 of their 154 stable charges (3%), all in oxides.", "definitions": "Couplings are for H = S·A·I, with the state's whole spin S, and include the sign of the isotope's magnetic moment. The isotropic part a is the contact term. The axial part b is half of the dipolar principal value of largest size, so an axial tensor has a + 2b along its axis and a − b across it. At g = 2, 28.0 MHz splits a line by 1 mT. Vzz is the electric field gradient's principal value of largest size, and η is |Vxx − Vyy|/|Vzz|. In the methods other than HSE06, b and Vzz are from the principal values whose axes lie nearest to HSE06's. An atom's spin is the net spin, in electrons, of all the space that is nearer to it than to any other atom, so a vacancy's is shared among its neighbours. The parts by angular momentum are those within its PAW sphere, which misses much of a diffuse orbital and can take in some of a neighbour's. Places are in Å from the defect's middle. They and the axes are in the Cartesian frame of the primitive cell below. A small v is a vacancy.", "notes": ["In the search this charge was never the lowest, at any Fermi level in the gap, so it would be seen only out of equilibrium, as after light or irradiation.", "In HSE06 21% of the net spin lies on the half of the cell's atoms that are furthest from the defect and from its main spins, so its couplings probably depend on the cell's size.", "In PBEsol on the mesh a level is partly filled, or a filled one lies above an empty one, so there the state isn't a gapped ground state at this spin.", "In PBEsol the largest coupling of the atom with the most spin differs between the one k-point and the mesh by 62% of the larger, so the other methods' values may be rough too."], "structure_in_HSE06": {"in_words": "One Si lies between the sites, with 3 C at 1.84 to 1.86 Å and 6 Si at 2.31 to 2.36 Å.", "atoms_as_element_x_y_z_spin": ["Si 0.00 0.00 0.00 0.04", "C -1.52 -0.87 0.57 0.02", "C 0.00 1.77 0.56 0.03", "C 1.53 -0.88 0.56 0.02", "Si 1.54 -0.89 -1.48 0.00", "Si -1.55 -0.89 -1.48 0.00", "Si 0.00 1.79 -1.48 0.00", "Si 1.70 0.96 1.29 0.05", "Si 0.04 -1.96 1.30 0.07", "Si -1.69 1.00 1.30 0.07"]}, "spin_on_all_atoms_by_element": {"HSE06": {"C": 0.26, "Si": 0.74}, "DD-PBE0": {"C": 0.26, "Si": 0.74}, "r²SCAN": {"C": 0.26, "Si": 0.74}, "PBEsol": {"C": 0.29, "Si": 0.71}, "PBEsol on the mesh": {"C": 0.32, "Si": 0.68}}, "isotopes": {"²⁹Si": {"I": "1/2", "γ/2π_MHz/T": -8.465, "natural_abundance_percent": 4.6832, "tests_on_radicals": {"with s-like spin": {"all_electron_a_in_HSE06_MHz": -416, "VASP's_error_percent": {"HSE06": 1, "r²SCAN": -5, "PBEsol": 2}}, "with pure p spin": {"all_electron_a_in_HSE06_MHz": -145, "VASP's_error_percent": {"HSE06": 3, "r²SCAN": -15, "PBEsol": 8}}, "VASP's_error_in_b_in_HSE06_percent": -1}}, "¹³C": {"I": "1/2", "γ/2π_MHz/T": 10.708, "natural_abundance_percent": 1.07, "tests_on_radicals": {"with s-like spin": {"all_electron_a_in_HSE06_MHz": 288, "VASP's_error_percent": {"HSE06": 1, "r²SCAN": 9, "PBEsol": 5}}, "with pure p spin": {"all_electron_a_in_HSE06_MHz": 83.2, "VASP's_error_percent": {"HSE06": 5, "r²SCAN": 40, "PBEsol": 19}}, "VASP's_error_in_b_in_HSE06_percent": 3}}}, "about_the_shells": "No symmetry was imposed on the runs. The approximate point group has those of the crystal's operations that keep the nearby atoms within 0.07 Å (0.2 Å in a flexible network, if its bonds match), and the main spins and their couplings within 15%, in HSE06 or on a mesh if one was run. Spins and tensors are averaged over it, since the supercell and its k-point often have less symmetry than the defect. Where they split like nuclei by more than that, the group found is too low. A shell is the nuclei of one element that lie about as far from the defect's middle and whose principal values match within about 5% of the largest, by symmetry or by chance. Its values are their mean, and its place, neighbours and axis are those of one of them. Only the defect's own atoms, those with the most spin and the most strongly coupled are given, and none that lies nearly as close to the defect's image in the next cell. The values are for one frozen structure, whose spin can be gathered on fewer atoms than ESR finds. A real centre that hops or tunnels between like distortions shows their average, and one on another of the host's sites may differ.", "approximate_point_group": "C1", "shells": [{"nucleus": "²⁹Si", "count": 1, "role": "the defect's own", "place_Å": "0.00 0.00 0.00", "from_the_nearest_atom_with_the_most_spin_Å": 2.36, "neighbours": "3 C at 1.84 to 1.86 Å and 6 Si at 2.31 to 2.36 Å", "spin_on_each_atom": {"HSE06": 0.04, "DD-PBE0": 0.039, "r²SCAN": 0.041, "PBEsol": 0.035, "PBEsol on the mesh": 0.028}, "spin_in_its_sphere_in_HSE06": {"s": 0.002, "p": 0.01, "d": 0.009}, "isotropic_a_MHz": {"HSE06": -20.8, "DD-PBE0": -19.8, "r²SCAN": -18.5, "PBEsol": -18.5, "PBEsol on the mesh": -20.8}, "axial_b_MHz": {"HSE06": -2.79, "DD-PBE0": -2.77, "r²SCAN": -2.95, "PBEsol": -2.59, "PBEsol on the mesh": -0.56}, "principal_values_in_HSE06_MHz": [-26.4, -18.5, -17.5], "axis_of_b_in_HSE06": "0.65 0.53 0.55"}, {"nucleus": "¹³C", "count": 1, "caution": "Some of these results are doubtful; see the notes after them.", "place_Å": "0.00 1.77 0.56", "from_the_nearest_atom_with_the_most_spin_Å": 2.0, "neighbours": "5 Si at 1.86 to 2.04 Å", "spin_on_each_atom": {"HSE06": 0.026, "DD-PBE0": 0.026, "r²SCAN": 0.026, "PBEsol": 0.026, "PBEsol on the mesh": 0.014}, "spin_in_its_sphere_in_HSE06": {"s": 0.009}, "isotropic_a_MHz": {"HSE06": 69.4, "DD-PBE0": 68.3, "r²SCAN": 72.4, "PBEsol": 63.1, "PBEsol on the mesh": 26.8}, "core's_part_of_a_in_HSE06_MHz": 2.12, "axial_b_MHz": {"HSE06": -1.07, "DD-PBE0": -0.98, "r²SCAN": -1.08, "PBEsol": -0.71, "PBEsol on the mesh": -0.23}, "principal_values_in_HSE06_MHz": [71.2, 69.8, 67.3], "axis_of_b_in_HSE06": "0.71 -0.54 -0.45", "notes_on_the_results": {"caution": ["Between the one k-point and the mesh, PBEsol differs by over a third in this shell's largest hyperfine coupling, so every method is rough there."]}}, {"nucleus": "¹³C", "count": 1, "place_Å": "-1.52 -0.87 0.57", "from_the_nearest_atom_with_the_most_spin_Å": 2.02, "neighbours": "5 Si at 1.84 to 2.05 Å", "spin_on_each_atom": {"HSE06": 0.016, "DD-PBE0": 0.016, "r²SCAN": 0.017, "PBEsol": 0.016, "PBEsol on the mesh": 0.017}, "spin_in_its_sphere_in_HSE06": {"s": 0.008, "p": -0.002}, "isotropic_a_MHz": {"HSE06": 65.3, "DD-PBE0": 64.4, "r²SCAN": 70.0, "PBEsol": 59.3, "PBEsol on the mesh": 40.2}, "core's_part_of_a_in_HSE06_MHz": 2.6, "axial_b_MHz": {"HSE06": -0.83, "DD-PBE0": -0.74, "r²SCAN": -0.87, "PBEsol": -0.49, "PBEsol on the mesh": -0.27}, "principal_values_in_HSE06_MHz": [66.8, 65.4, 63.6]}, {"nucleus": "²⁹Si", "count": 1, "caution": "Some of these results are doubtful; see the notes after them.", "place_Å": "0.04 -1.96 1.30", "from_the_nearest_atom_with_the_most_spin_Å": 3.43, "neighbours": "4 C at 1.82 to 2.03 Å and 1 Si at 2.35 Å", "spin_on_each_atom": {"HSE06": 0.067, "DD-PBE0": 0.066, "r²SCAN": 0.068, "PBEsol": 0.059, "PBEsol on the mesh": 0.039}, "spin_in_its_sphere_in_HSE06": {"s": 0.005, "p": 0.018, "d": 0.007}, "isotropic_a_MHz": {"HSE06": -39.6, "DD-PBE0": -37.8, "r²SCAN": -43.6, "PBEsol": -36.3, "PBEsol on the mesh": -9.01}, "axial_b_MHz": {"HSE06": -5.78, "DD-PBE0": -5.72, "r²SCAN": -6.09, "PBEsol": -5.21, "PBEsol on the mesh": -1.87}, "principal_values_in_HSE06_MHz": [-51.1, -34.3, -33.2], "axis_of_b_in_HSE06": "0.84 -0.23 0.50", "notes_on_the_results": {"caution": ["Between the one k-point and the mesh, PBEsol differs by over a third in this shell's largest hyperfine coupling, so every method is rough there."]}}, {"nucleus": "²⁹Si", "count": 1, "caution": "Some of these results are doubtful; see the notes after them.", "place_Å": "-3.09 3.58 1.17", "from_the_nearest_atom_with_the_most_spin_Å": 2.93, "neighbours": "4 C at 1.87 to 1.89 Å", "spin_on_each_atom": {"HSE06": 0.028, "DD-PBE0": 0.028, "r²SCAN": 0.027, "PBEsol": 0.026, "PBEsol on the mesh": 0.014}, "spin_in_its_sphere_in_HSE06": {"s": 0.004, "p": 0.004, "d": 0.004}, "isotropic_a_MHz": {"HSE06": -41.6, "DD-PBE0": -40.8, "r²SCAN": -43.6, "PBEsol": -39.7, "PBEsol on the mesh": -5.49}, "axial_b_MHz": {"HSE06": -1.2, "DD-PBE0": -1.2, "r²SCAN": -1.31, "PBEsol": -1.15, "PBEsol on the mesh": -0.19}, "principal_values_in_HSE06_MHz": [-44.0, -40.5, -40.2], "axis_of_b_in_HSE06": "0.52 0.30 0.80", "notes_on_the_results": {"caution": ["Between the one k-point and the mesh, PBEsol differs by over a third in this shell's largest hyperfine coupling, so every method is rough there."]}}, {"nucleus": "¹³C", "count": 1, "place_Å": "1.55 0.90 3.11", "from_the_nearest_atom_with_the_most_spin_Å": 3.71, "neighbours": "4 Si at 1.82 to 1.89 Å", "spin_on_each_atom": {"HSE06": 0.011, "DD-PBE0": 0.011, "r²SCAN": 0.011, "PBEsol": 0.012, "PBEsol on the mesh": 0.011}, "spin_in_its_sphere_in_HSE06": {"s": 0.005, "p": -0.002}, "isotropic_a_MHz": {"HSE06": 42.8, "DD-PBE0": 42.4, "r²SCAN": 43.7, "PBEsol": 40.8, "PBEsol on the mesh": 30.2}, "core's_part_of_a_in_HSE06_MHz": 1.8, "axial_b_MHz": {"HSE06": 0.4, "DD-PBE0": 0.37, "r²SCAN": 0.34, "PBEsol": 0.3, "PBEsol on the mesh": 0.02}, "principal_values_in_HSE06_MHz": [43.6, 42.6, 42.2], "axis_of_b_in_HSE06": "0.66 0.37 0.65"}, {"nucleus": "²⁹Si", "count": 1, "role": "the one with the most spin in HSE06", "caution": "Some of these results are doubtful; see the notes after them.", "place_Å": "-1.69 1.00 1.30", "neighbours": "4 C at 1.82 to 2.02 Å and 1 Si at 2.36 Å", "spin_on_each_atom": {"HSE06": 0.068, "DD-PBE0": 0.067, "r²SCAN": 0.069, "PBEsol": 0.06, "PBEsol on the mesh": 0.039}, "spin_in_its_sphere_in_HSE06": {"s": 0.003, "p": 0.018, "d": 0.006}, "isotropic_a_MHz": {"HSE06": -27.5, "DD-PBE0": -25.9, "r²SCAN": -31.9, "PBEsol": -24.7, "PBEsol on the mesh": -8.9}, "axial_b_MHz": {"HSE06": -5.91, "DD-PBE0": -5.85, "r²SCAN": -6.32, "PBEsol": -5.28}, "principal_values_in_HSE06_MHz": [-39.4, -22.0, -21.3], "axis_of_b_in_HSE06": "0.38 0.87 0.31", "notes_on_the_results": {"caution": ["Between the one k-point and the mesh, PBEsol differs by over a third in this shell's largest hyperfine coupling, so every method is rough there."]}}, {"nucleus": "¹³C", "count": 1, "caution": "Some of these results are doubtful; see the notes after them.", "place_Å": "3.08 -3.55 0.54", "from_the_nearest_atom_with_the_most_spin_Å": 6.64, "neighbours": "4 Si at 1.87 to 1.90 Å", "spin_on_each_atom": {"HSE06": 0.013, "DD-PBE0": 0.013, "r²SCAN": 0.013, "PBEsol": 0.013, "PBEsol on the mesh": 0.007}, "spin_in_its_sphere_in_HSE06": {"s": 0.004}, "isotropic_a_MHz": {"HSE06": 29.6, "DD-PBE0": 29.3, "r²SCAN": 29.5, "PBEsol": 28.3, "PBEsol on the mesh": 7.4}, "core's_part_of_a_in_HSE06_MHz": 1.02, "axial_b_MHz": {"HSE06": -0.37, "DD-PBE0": -0.35, "r²SCAN": -0.36, "PBEsol": -0.27, "PBEsol on the mesh": -0.09}, "principal_values_in_HSE06_MHz": [30.4, 29.7, 28.9], "notes_on_the_results": {"caution": ["Between the one k-point and the mesh, PBEsol differs by over a third in this shell's largest hyperfine coupling, so every method is rough there."]}}], "agreement_between_methods": {"about": "Each is against HSE06. The overlap is 1 − Σ|s − s′|/Σ(|s| + |s′|) over all atoms, and is 1 where their spins are the same. The counts and the mean are over the shells above that have a principal value of 5 MHz or more in HSE06, and the mean is of the changes' sizes, in the principal value whose axis lies nearest to that of HSE06's largest.", "DD-PBE0": {"overlap_of_the_atoms'_spins": 0.99, "shells_with_the_same_sign_of_a": "8 of 8", "same_strongest_shell": true, "mean_change_in_the_largest_principal_value_percent": 2}, "r²SCAN": {"overlap_of_the_atoms'_spins": 0.98, "shells_with_the_same_sign_of_a": "8 of 8", "same_strongest_shell": true, "mean_change_in_the_largest_principal_value_percent": 6}, "PBEsol": {"overlap_of_the_atoms'_spins": 0.96, "shells_with_the_same_sign_of_a": "8 of 8", "same_strongest_shell": true, "mean_change_in_the_largest_principal_value_percent": 8}}, "host_crystal": {"space_group": "P6_3mc", "primitive_cell_Å": ["3.0779 0.0000 0.0000", "-1.5390 2.6655 0.0000", "0.0000 0.0000 10.0772"], "supercell_matrix": [[0, 4, 0], [2, -1, -1], [-5, -2, 0]], "nearest_image_Å": 12.3}, "run_times": ["a rough start in PBEsol or PBEsol+U, an HSE06 relaxation, and the couplings in HSE06 and then in the three other methods, and in PBEsol on a mesh, in VASP (161 atoms): 3,796 s on 16 vCPUs (AMD EPYC)."]}